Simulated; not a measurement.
{"formula": "BaSc4Zn5", "space_group": "P4/mmm", "property": "optical response and colour of a metal", "method": {"name": "r²SCAN", "program": "dft", "known_error": "In our tests on 21 metals, its reflectance near 633 nm missed the measured one by 4 percentage points in the median, but by 19 to 28 in copper, TiN and AuAl₂, and in an earlier test by 38 in VN."}, "notes": ["The spectrum is that of independent particles, without local fields or spin–orbit coupling. The free electrons' damping isn't calculated, but taken as 0.1 eV. The transitions between bands are smeared by 0.1 eV, and their lifetimes, which would smooth peaks and dips, are left out.", "A reflectance is a flat surface's at normal incidence, and the colour is that of its mirror reflection in daylight. They and ε are means over polarisations. The film is free-standing and has that mean ε, and the sunlight is AM1.5G. The sphere is far smaller than the wavelength, and a value for a range is a mean over photon energy.", "The lowest plasmon is taken as the first energy at which ε₁ rises through zero with an ε₂ under 2, or under 5 if that zero is sharp. The strongest peak of energy loss can lie far higher. Over 8 eV ε₁ often grazes zero, so the plasmon can be many eV wide, and another zero could have counted. Its energy hasn't been tested against measurement."], "values": {"unscreened_plasma_energy_of_free_electrons_eV": 3.69, "least_unscreened_plasma_energy_over_polarisations_eV": 2.51, "polarisation_of_plasmon_and_onset": "across c", "lowest_plasmon_eV": 11.88, "interband_onset_eV": null, "reflectance_percent": {"450 nm": 51, "550 nm": 50, "633 nm": 51, "650 nm": 52}, "permittivity_at_633_nm": {"ε1": -0.58, "ε2": 16}, "interband_ε2": {"0.5 eV": 45, "0.75 eV": 24, "1 eV": 17, "1.25 eV": 17, "1.5 eV": 20, "2 eV": 16, "3 eV": 9.6, "5 eV": 6.9}, "plasmonic_quality_−ε1/ε2_at_633_nm": 0.04, "colour_CIELAB": {"L*": 76, "a*": 1, "b*": -1, "C*": 1}, "sunlight_absorbed_by_an_opaque_piece_percent": 45, "daylight_through_a_10_nm_film_percent": 28, "width_of_hyperbolic_range_eV": 0.0, "absorption_of_a_small_sphere_in_water_um2_per_um3": {"400 to 700 nm": 19, "700 to 1350 nm": 7.3}, "mean_interband_ε2_from_800_to_2500_nm": 22}, "structure": {"cell": {"a": 3.42, "c": 17.635}, "sites": [["Ba", "1a", 0, 0, 0], ["Sc", "2g", 0, 0, 0.2234], ["Sc", "2g", 0, 0, 0.408], ["Zn", "1d", 0.5, 0.5, 0.5], ["Zn", "2h", 0.5, 0.5, 0.1407], ["Zn", "2h", 0.5, 0.5, 0.3149]], "relaxed_in": "r²SCAN", "starting_structure": "a guess, made by putting other elements into a structure that a learned potential had relaxed, and scaling its cell"}, "ground_state": {"method": "r²SCAN", "program": "dft", "energy_above_hull_meV_per_atom": 55, "magnetic_order": "none"}, "notes_on_the_results": {"notes": ["The free electrons' plasma energy is 3.69 eV (4.2 across c and 2.5 along c). The plasmon is given for light polarised across c, where the crystal conducts best. That polarisation's ε₁ first rises through zero at 1.23 eV, but with an ε₂ of 17 that is too damped to count as a plasmon. The lowest zero that is sharp, or has little loss, is the plasmon at 11.88 eV.", "Up to 8 eV, the mean ε₂ of the transitions between bands has local peaks of 21 at 1.6 eV and 8.4 at 5.8 eV. For light polarised across c, the ε₂ of the transitions between bands is already over 1 at 0.3 eV, the lowest energy that is looked at, so no onset is given. A clear window, in which it stays under 1 just above the plasmon, is looked for only where the plasmon lies under 5 eV.", "The absorption of a small sphere of it in water has no strong, clear peak between 0.5 and 5 eV, but rises to 64 μm² per μm³ by 5 eV. The sphere's plasmon needs ε₁ near −3.5 and a small ε₂.", "From 2.14 eV to 2.75 eV, ε₁ is negative for one polarisation and positive for another, and that is the widest of several such stretches. But to count as hyperbolic it has to be larger in size than ε₂ in both, and no such range is 0.05 eV wide. Within that stretch it comes nearest at 2.40 eV, where ε is −2.8 + 16i across c and 2.0 + 13i along c."]}, "run_times": {"this_property": ["r²SCAN single point with independent-particle optics (10 atoms, 324 k-points, 162-point k-mesh for the optics, 145 bands, k·p interpolation between the k-points): 93 s on 4 vCPUs (AMD EPYC)."]}}